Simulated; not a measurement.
{"formula": "ZnGeO3", "space_group": "R3c", "property": "point defect", "of": {"defect": "interstitial H"}, "method": {"name": "HSE06 supercell at one k-point, with the atoms held where r²SCAN left them after a search in PBEsol, and corrected for its size", "program": "VASP 6.6.1, with our DFT code for the band gap and the permittivities, and pydefect 0.10.1 for the correction", "known_error": "Hydrogen's levels were 0.09 eV from measured ones on average in eight semiconductors, though in wide gaps it came out deep where a shallow state is also seen."}, "notes": ["Charges from +1 to −1 were calculated, in a supercell of 80 atoms whose images lie 10.0 Å apart. There, at one mean-value k-point, away from Γ, VASP relaxed ten defect structures with PBEsol, and then, with r²SCAN, the best at each charge that the defect held. A relaxation stops, often at its first step in the second functional, once it is predicted to gain under 4 meV more in the first or 8 meV in the second, and that gain is counted. One that runs out of steps may have up to 50 meV left. The size correction (after Kumagai and Oba) uses a static permittivity of 14 to 26 by axis.", "Only its likeliest places were calculated, so a lower one may have been missed. Only the nearest neighbours are listed, so longer bonds may be left out.", "The remaining notes are on the crystal's structure and ground state.", "The gap of an oxide of Zn, Cd, In or tetravalent Sn in r²SCAN is often half the real one."], "caution": "Some of these results are doubtful; see the notes after them.", "values": {"host_band_gap_eV": 3.68, "stable_charges": [1, 0], "transition_levels": [{"charges": "+1/0", "above_valence_band_eV": 3.67, "below_conduction_band_eV": 0.01, "kind": "shallow donor"}]}, "structure": {"cell": {"a": 5.016, "c": 13.051}, "sites": [["Zn", "6a", 0, 0, 0], ["Ge", "6a", 0, 0, 0.2238], ["O", "18b", 0.0542, 0.345, 0.2967]], "relaxed_in": "r²SCAN", "starting_structure": "a calculated one from the Open Quantum Materials Database"}, "ground_state": {"method": "r²SCAN", "program": "our DFT code", "energy_above_hull_meV_per_atom": 81, "magnetic_order": "none"}, "notes_on_the_results": {"notes": ["VASP then ran HSE06 on two of the defect's structures and on the perfect cell, with the atoms held. Those are the states that were stable in r²SCAN or might become so, and the hybrid hasn't tested any other charge. The valence-band top is the perfect cell's highest level, moved by r²SCAN's step from its k-point to the true top, and the gap of 3.7 eV is HSE06's by our DFT code.", "As the Fermi level rises through the gap, the defect's charge goes from +1 to 0. (+1/0) is shallow: no deeper state of its electron was found, and a hydrogen-like model with a calculated band mass of 0.26 free-electron masses binds it by roughly 0.012 eV. No negative state was found to be stable in the gap.", "Counting from the valence-band top, the study from r²SCAN's energies, in the same gap, has (+1/0) shallow, about 0.012 eV from the conduction-band bottom by a hydrogen-like model.", "At a charge of +1, it has 1 O at 1.04 Å, and one Zn atom has moved 0.8 Å away from it.", "In HSE06 some of the charge is in a band at a charge of 0, so that state is left out.", "These further numbers aren't settled. A state at a charge of 0 isn't counted, since some of the charge is in a band. If it is counted, then by HSE06's own states, at +1 and 0, (+1/0) lies 0.70 eV inside the conduction band. The energy of so spread an electron depends on the cell. At its one k-point, the perfect crystal's lowest empty level lies 0.94 eV above the conduction-band bottom, and the electron gains up to 0.17 eV by exchange with itself.", "A shallow level's depth isn't the hybrid's own, since the model takes its mass and permittivity from the study in r²SCAN. HSE06 often makes so wide a gap too narrow, by a few tenths of an eV or, in the widest, by over 2 eV, so levels may lie further from one edge or both than is given, and one just inside the true gap may be missed.", "The remaining notes are on the crystal's structure and ground state.", "Another structure of this formula, one from the Materials Project in space group R-3, lies 65 meV per atom below the crystal."]}, "run_times": {"this_property": ["Our DFT code, r²SCAN single point (10 atoms, 98 k-points): 5 s on 4 vCPUs (Intel Xeon 6975P-C).", "Our DFT code, HSE06 single point (10 atoms, 98 k-points): 15 s on 16 vCPUs (AMD EPYC).", "Our DFT code, r²SCAN single point with band energies (10 atoms, 6×6×6 k-mesh, bands at 4 k-points): 7 s on 4 vCPUs (AMD EPYC).", "Our DFT code, r²SCAN DFPT Γ-point phonons, permittivity and Born charges with their ground state (10 atoms, 162 k-points, further k-points of its own for the field's response): 2.2 min on 4 vCPUs (AMD EPYC 7R43).", "pydefect, finite-size charge corrections, 14 runs: 1 to 2 s each on 4 vCPUs, summing to 27 s.", "Its runs, timed or not, include those on the perfect crystal, and the semilocal search for the defect's structures."]}}